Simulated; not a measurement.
{"defect": "C in place of Si (an antisite)", "place": "2.1 Å into the 4H-SiC from interface 2, 4H-SiC(1-100) under SiO₂", "stack": "SiO₂ on 4H-SiC(1-100)", "series": ["C on the Si site of 4H-SiC in a stack of SiO₂ on 4H-SiC(1-100), by its depth at interface 2, 4H-SiC(1-100) under SiO₂"], "model": "The clean cell has 265 atoms and is 12.3 × 10.1 Å in the plane. It repeats 13 Å of 4H-SiC and 12 Å of amorphous SiO₂, with no vacuum. In the plane the 4H-SiC has r²SCAN's lattice constant (a = 3.078 Å). The film is one small, fully bonded network of about 2.2 g/cm³, which stands in for the glass. Interface 1 has seven Si–O, four C–Si and three C–O bonds to the film. Interface 2 has seven Si–O, five C–Si and two C–O bonds to the film. The cell is one of 48 networks that were annealed by switching bonds under a model of springs, with four H atoms on chosen sorts of site. The learned potential PET-MAD relaxed the lowest, and r²SCAN chose among eight for a low energy, a clean gap, a small field in the channel and a usual density. The cell was aged until 47 anneals and pushes with PET-MAD proposed nothing that r²SCAN put 0.01 eV lower. r²SCAN then relaxed its atoms and its period. A real interface has many local structures, and this is only one.", "method": "Plane-wave PAW DFT in our DFT code, with waves that fade out about a cutoff of 510 eV and end at 561, the one k-point (¼, ¼, ¼) and 0.01 eV of Gaussian smearing. The meta-GGA r²SCAN and the screened hybrid HSE06 each relaxed all the atoms, at a fixed lattice. The learned potential PET-MAD, which knows no charge, relaxed 54 starts near this site and proposed 16 forms. Rough neutral single points, and then the relaxed states' orbitals, suggested which charges could be stable with the Fermi level between about -0.2 and 3.4 eV on HSE06's scale below. No charge past ±4 was tried, nor past ±2 in a cell that differs from the clean one only by an O atom or an added H. r²SCAN relaxed the likeliest forms, and some that were built by rule, with the charge +2, +1, 0, −1 or −2. In each charge that it held, it also relaxed any new form among the lowest two that another learned potential found from those forms and 32 or more distortions. That search had two rounds, whose starts and forms are counted together, repeats included. The second had more and other distortions, and handed up to twice as many forms to r²SCAN. HSE06 relaxed the lowest of them and further starts, with the charge +1, 0 or −1. Each charge's lowest state was then solved again, in every functional, with a free spin and a search for lower electronic states. A charge counts only if it stays at the defect. Its periodic images are removed by this study's own solution of Komsa and Pasquarello's model, with a Gaussian charge and a fitted dipole between layers of calculated permittivity, lined up at the far atoms. As a check, HSE06 relaxed each state again in a cell of twice the area, without that search. A layer's band edges are calculated apart, in the same functional on a k-mesh, and lined up by the potential at its inner atoms. They are the bulk material's, and lack a thin layer's confinement, though a monolayer's are those of the lone sheet. A crystal's have r²SCAN's shift from spin–orbit coupling, which nothing else has, and a glass's lie in the tails of its bands. No energy has vibrations or temperature.", "known_errors": "Against 10 measured levels of dangling bonds at Si and SiC under SiO₂, HSE06 was 0.58 eV off on average (28% of the gap). That failed our check, as it did no better between like cases than predicting no change. On Si its +1/0 levels were on average 0.31 eV too low (28%), and its 0/−1 levels 0.13 eV too high (12%). On SiC those of a C adatom over a second-layer C, which may not be the measured centre, were 2.01 eV too high (62%). On the hollow site, which was tried afterwards, its +1/0 level was 0.43 eV too low (13%), and its 0/−1 level 0.92 eV too high (28%). Against 46 measured levels of main-group defects in bulk crystals, placed in the middle of such stacks' channels, HSE06 gave a value for 43, and was 0.13 eV off on average (7% of the gap). That missed our marks, but beat predicting no change between like cases. Against 24 measured levels of transition metals placed likewise, HSE06 was 0.18 eV off on average (13% of the gap). That passed our check. Against 9 measured levels in insulators, which are less surely assigned, HSE06 gave a value for 7, and was 0.54 eV off on average (8% of the insulator's calculated gap), mostly too low. That missed our marks, but beat predicting no change between like cases. Against 36 measured valence offsets at insulators, HSE06 was 0.73 eV off on average (36% of their size), mostly too low. That missed our marks, but beat predicting no change between like cases. HSE06's isotropic hyperfine couplings were a median of 22% from 9 measured ones. That missed our marks, but beat predicting no change between like cases. A 4×4 k-mesh moved r²SCAN's formation energies of seven defects by up to 0.03 eV (about 1%) in a stack on Si that is 12 Å wide, and a Si vacancy's by 0.18 eV (about 5%) in one of 11 Å. The search for forms had one round unless the method says two, and it can miss a lower one, above all in a glass. After one round, a harder search put some charge over 0.1 eV lower in r²SCAN in 18 of 70 random defects, by 0.55 eV on average (19% of those formation energies) and up to 1.3. After two, a third round did so in 8 of 50 others, by 0.47 eV on average (23% of those formation energies) and up to 1.0. A state with fewer than two unpaired electrons had our DFT code's light search for lower electronic states, and its standard one lowered none of 180 such states. In 139 defects, VASP's r²SCAN levels on the same structures differed by 0.02 eV on average (0.8% of the first layer's HSE06 gap).", "notes": ["None of the other charges that were tried gave HSE06 a deep level in that range. This cell can't show a shallow level."], "conventions": "Edges, levels and orbitals count from each functional's own valence edge of 4H-SiC, where that layer comes nearest to the defect. A formation energy has the Fermi level there, and exchanges atoms with graphite and Si. A solid element has its r²SCAN structure, a dense k-mesh, and no spin unless it's Cr, Mn, Fe, Co or Ni. Atoms keep their numbers in the clean stack. The near atoms' places count from the defect's centre, with z across the layers. Each is at its periodic image nearest that, so a bond may cross the cell's edge. An IAO charge is an atom's charge in our DFT code's intrinsic atomic orbitals.", "the_site_in_the_clean_stack_in_HSE06": {"atoms": [{"atom": "Si29", "bonds_angstrom": ["C 1.864", "C 1.867", "C 1.879", "C 1.896"], "bond_angles_degrees": [107.8, 108.0, 109.5, 109.8, 110.8, 110.9], "iao_charge": 1.05}]}, "band_edges_eV": {"HSE06": {"4H-SiC": {"valence": 0.0, "conduction": 3.13}, "amorphous SiO₂": {"valence": -2.5, "conduction": 4.98}}, "HISS": {"4H-SiC": {"valence": 0.0, "conduction": 3.67}, "amorphous SiO₂": {"valence": -2.81, "conduction": 5.74}}, "TASK": {"4H-SiC": {"valence": 0.0, "conduction": 2.96}, "amorphous SiO₂": {"valence": -2.29, "conduction": 6.2}}, "r²SCAN": {"4H-SiC": {"valence": 0.0, "conduction": 2.6}, "amorphous SiO₂": {"valence": -2.07, "conduction": 4.29}}, "G₀W₀ from HSE06, in the bulk crystal, on HSE06's scale, with no like correction to the defect's levels": {"known_error": "G₀W₀'s edges aren't shown to be better than the hybrids'. It has no vertex terms or vibrations, its gap of Si is 1.41 eV, or 26% over the 1.12 measured at room temperature, and a start from r²SCAN made seven crystals' gaps 6 to 15% narrower.", "4H-SiC": {"valence": -0.68, "conduction": 3.01}}}, "lowest held charges as the Fermi level rises through the gap of 4H-SiC": {"HSE06": ["0"], "HISS": ["0"], "TASK": ["0"], "r²SCAN": ["0"]}, "U = E(q+1) + E(q−1) − 2E(q), in eV, by q": {"0": {"r²SCAN": 4.03}}, "charge_states": [{"charge": "0", "formation_energy_eV": {"HSE06": 3.44, "HISS": 3.75, "r²SCAN": 3.52}, "in_HSE06": {"net_spin_moment_mu_B": 0, "atoms": [{"atom": "C266", "bonds_angstrom": {"C20": 1.631, "C52": 1.634, "C24": 1.648, "C31": 1.695}, "bond_angles_degrees": [108.0, 108.0, 109.1, 109.9, 110.7, 111.0], "iao_charge": 0.09}], "new_bonds_angstrom": {"C20–C266": 1.63, "C24–C266": 1.65, "C31–C266": 1.7, "C52–C266": 1.63}, "largest_move_of_a_host_atom_angstrom": {"within 5 Å": 0.24, "beyond": 0.06}, "included_correction_for_periodic_images_eV": 0.0, "near_atoms_angstrom": {"C266": [0.0, 0.0, 0.0], "C20": [-1.31, -0.53, -0.82], "C52": [0.0, -0.56, 1.54], "C24": [1.34, -0.53, -0.79], "C31": [-0.02, 1.69, -0.02], "Si196": [-1.33, 0.18, -2.56], "Si193": [1.46, 0.26, -2.52], "Si60": [-1.53, 0.02, 2.54], "Si63": [1.52, 0.01, 2.57], "Si50": [0.0, -2.49, 1.66], "Si46": [-0.01, 2.47, 1.71], "Si21": [1.5, 2.46, -0.85], "Si30": [3.01, 0.01, 0.02], "Si23": [1.51, -2.47, -0.88], "Si26": [-3.02, 0.03, -0.06], "Si18": [-1.46, -2.46, -1.02], "Si14": [-1.55, 2.46, -0.94]}}, "change of HSE06's formation energy in a cell of twice the area, eV": -0.01}], "to_add_to_HSE06's_formation_energies_eV": {"with Si from 4H-SiC that is in equilibrium with the element C": -0.55, "with C from 4H-SiC that is in equilibrium with the element Si": 0.55}, "HSE06's levels beyond that range, without the electronic search, eV": {"+1/0": -0.42, "0/−1": 3.99}, "charges_tried_and_not_held": {"r²SCAN": {"+2": "a hole lay in the stack's own filled states, wholly or in part"}}, "agreement_of_the_functionals": {"formation_energies_of_one_sign": "1 of 1"}, "run_times": ["r²SCAN relaxation in our DFT code (265 atoms): 40 s on 16 vCPUs (AMD EPYC).", "search of the defect's forms with the learned potential PET-MAD, 2 runs (265 atoms): 235 to 722 s each on 16 vCPUs (AMD EPYC, Intel Xeon).", "r²SCAN single point with a search for lower states in our DFT code (265 atoms): 95 s on 16 vCPUs (AMD EPYC).", "r²SCAN rough single points on the proposed forms in our DFT code, 4 runs (265 atoms): 97 to 116 s each on 16 vCPUs (AMD EPYC 9755, Intel Xeon, Intel Xeon 6975P-C).", "r²SCAN relaxation in our DFT code, 24 runs (265 atoms): 10 to 24 s each on one H100.", "relaxations with a learned potential, and not DFT, 6 runs (265 atoms): 6 to 12 s each on one shared H100.", "r²SCAN single point with a search for lower states in our DFT code, 3 runs (265 atoms): 10 to 12 s each on one H100.", "HSE06 relaxation in our DFT code (265 atoms): 244 s on 16 vCPUs (AMD EPYC).", "HSE06 single point with a search for lower states in our DFT code (265 atoms): 29 s on one H200.", "HSE06 relaxation in our DFT code, 5 runs (265 to 530 atoms): 13 to 26 s each on one H100.", "HSE06 single point with a search for lower states in our DFT code (265 atoms): 28 s on one H100.", "HISS single point with a search for lower states in our DFT code, 2 runs (265 atoms): 43 to 60 s each on one H100.", "TASK single point with a search for lower states in our DFT code (265 atoms): 11 s on one H100.", "TASK single point with a search for lower states in our DFT code (265 atoms): 78 s on 16 vCPUs (AMD EPYC)."]}